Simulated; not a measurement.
{"formula": "Sr5Si3", "space_group": "I4/mcm", "property": "surface energy and work function", "of": {"face": "(0 0 1)", "termination": "half a plane of Si, with 2 Sr at 1.74 Å beneath it as cut"}, "method": {"name": "r²SCAN on a slab", "program": "dft", "known_error": "In our r²SCAN tests, work functions were 0.2 eV too low on average and up to 0.7 (37 faces of 16 crystals), and five elements' mean surface energies within 21% of measurement; compounds' are untested."}, "notes": ["The surface stress is rough: in our test on one face of a metal, it went from 0.8 to 1.9 N/m with the mesh and the thickness.", "The cut leaves half of one plane on each side, and a face that ends in a whole plane can have very different values.", "The cut breaks 15.3 Sr–Si (3.44 to 3.95 Å) and 6.1 Sr–Sr (3.82 Å) bonds per nm², for the two new faces together.", "The slab is bare and stoichiometric. A learned potential (PET-OMat) chose its cut and starting positions, from which r²SCAN relaxed it. A reconstruction may have been missed, and no other thickness was tried."], "values": {"surface_energy_J_per_m2": 0.76, "work_function_eV": 3.55, "tensile_surface_stress_averaged_over_directions_N_per_m": -0.7, "outer_atoms_move_out_from_slab_middle_A": {"Si": -0.75}}, "structure": {"cell": {"a": 8.096, "c": 15.789}, "sites": [["Sr", "4c", 0, 0, 0], ["Sr", "16l", 0.181, 0.681, 0.1398], ["Si", "4a", 0, 0, 0.25], ["Si", "8h", 0.3926, 0.8926, 0]], "relaxed_in": "r²SCAN", "starting_structure": "a measured one from the Crystallography Open Database", "slab": {"atoms": 32, "thickness_A": 15.8, "surface_cell": {"a": 8.1, "b": 8.1, "gamma": 90.0}}}, "ground_state": {"method": "r²SCAN", "program": "dft", "energy_above_hull_meV_per_atom": 2, "magnetic_order": "none"}, "notes_on_the_results": {"notes": ["Another cut of this face gives 0.84 J/m², as the mean of its two sides."]}, "run_times": {"this_property": ["The learned potential PET-OMat, first guess at the structure, which DFT may not use (16 atoms): 7 s on 4 vCPUs (Intel Xeon).", "The learned potential PET-OMat, screening and relaxations of candidate slabs, 3 runs (at most 112 atoms): from 57 s (1 face) to 8.7 min (14 faces) on 16 vCPUs, summing to 11 min.", "r²SCAN relaxation in a fixed cell, 6 runs (cell with vacuum): from 26 s (32 atoms, 25 k-points, 4 steps) to 2.9 min (48 atoms, 16 k-points, 6 steps) on 16 vCPUs (AMD EPYC), summing to 11 min.", "r²SCAN single point, 10 runs: from 22 s (32 atoms, 49 k-points, cell with vacuum) to 1.9 min (48 atoms, 30 k-points, cell with vacuum) on 16 vCPUs (AMD EPYC), summing to 11 min.", "Together these used 8.9 vCPU-hours.", "These runs were for 6 cuts of its faces together."]}}